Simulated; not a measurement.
{"formula": "SrP", "space_group": "P-62m", "property": "large polarons", "method": {"name": "r²SCAN+rVV10, by Fröhlich's model and Feynman's solution of it, from the band masses, the Born charges and the vibrations at Γ, with the response to a field in r²SCAN", "program": "dft", "known_error": "In our tests on six simple semiconductors and halides, the electrons' coupling lay within 20% of the value that follows from measurements in five (listed by Devreese, arXiv:cond-mat/0004497) and was half of it in CuCl (whose measured phonon we took from memory), and holes, edges of d or f bands and compounds of Pb, Bi or Po weren't tested."}, "notes": ["Masses are in electron masses, at the polar phonons' energy from each band edge, and α is the Fröhlich coupling. The model leaves out short-range forces, which can trap a carrier whatever its α."], "caution": "Some of these results are doubtful; see the notes after them.", "values": {"electron_frohlich_coupling": 0.839, "electron_polaron_binding_meV": 27, "electron_polaron_mass_m_e": 0.38, "hole_frohlich_coupling": 1.03, "hole_polaron_binding_meV": 32, "hole_polaron_mass_m_e": 0.74, "mean_longitudinal_polar_phonon_meV": 31}, "structure": {"cell": {"a": 8.045, "c": 6.022}, "sites": [["Sr", "3f", 0.305, 0, 0], ["Sr", "3g", 0.6399, 0, 0.5], ["P", "2e", 0, 0, 0.3132], ["P", "4h", "1/3", "2/3", 0.1921]], "relaxed_in": "r²SCAN+rVV10", "starting_structure": "a measured one from the Crystallography Open Database"}, "ground_state": {"method": "r²SCAN+rVV10", "program": "dft", "energy_above_hull_meV_per_atom": 0, "magnetic_order": "none"}, "notes_on_the_results": {"notes": ["ε∞ is 6.67 and ε₀ is 11.2, and 1/ε∞ − 1/ε₀, as a mean over directions, is 0.0607. The longitudinal polar modes that screen most lie between 25 and 34 meV.", "Electrons, at A: the conductivity mass is 0.31, and α uses ⟨√m⟩² = 0.42. Summed over the polar modes, α is 0.84, and with a mean phonon of 31 meV the length √(ħ/2mω) is 17.0 Å. The polaron is bound by 26.7 meV, and its mass is 0.38. With the band's anisotropy, the coupling is taken to add to the polaron's mass as α = 1.10 would in a round band. By direction and band, the masses run from about 0.13 to 0.96 or more, so one mass stands for them only roughly.", "Holes, at Γ: the conductivity mass is 0.61, and α uses ⟨√m⟩² = 0.64, over 2 bands. Summed over the polar modes, α is 1.03, and with a mean phonon of 31 meV the length √(ħ/2mω) is 13.9 Å. The polaron is bound by 32.4 meV, and its mass is 0.74.", "With so narrow a calculated gap, ε∞ and a light band's mass can be far off, and the polarons' values with them.", "The remaining notes are on the crystal's structure and ground state.", "At its size, the gap in r²SCAN+rVV10 is typically 20 to 40% too narrow, by our tests, and can be under half the real one."]}, "run_times": {"this_property": ["r²SCAN+rVV10 finite-difference Γ-point phonons with their ground state (12 atoms, 80 k-points): 2.2 min on 16 vCPUs (AMD EPYC).", "r²SCAN DFPT permittivity and Born charges with their ground state (12 atoms, 80 k-points, 288-point k-mesh for the field's response in a reduced basis): 80 s on 16 vCPUs (AMD EPYC).", "r²SCAN+rVV10 single point with band energies, 2 runs (12 atoms, 80 k-points, bands at 42 k-points): 15 to 21 s each on 16 vCPUs (Intel Xeon).", "Together these used 66 vCPU-minutes."]}}